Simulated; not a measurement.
{"step": "NiCl2* + H* → NiCl* + HCl*", "face": "Ni₂Al₃(10-11)", "about": "Part of a network of reactions for the thermal atomic layer deposition of Ni2Al3 on itself. The slab was cut from the crystal at rev-vdW-DF2's lattice (a = 4.023, c = 4.895 Å), and is 8.5 Å thick, with its lowest 56% of atoms held and Al outermost. In rev-vdW-DF2 it had the lowest surface energy of 27 endings of 9 low-index faces that aren't polar, each in its smallest cell, at chemical potentials midway between those of the film's equilibria with its two neighbouring solids. In rev-vdW-DF2's tests of this slab with Cl, CO and an adatom, a finer k-mesh than the energies' moved an energy of adsorption by up to 0.01 eV (0.9%), a wider cell (where the site was the same) by 0.01 eV (0.9%), and more held layers by 0.04 eV (2.9%), where the percentages are of those energies' mean size.", "method": "Plane-wave PAW DFT in our DFT code. rev-vdW-DF2 made the structures and vibrations, from starts that learned potentials proposed, and r²SCAN+rVV10, optB88-vdW and RPBE are single points on those structures. optB88-vdW is close kin to rev-vdW-DF2, so their agreement shows little, and RPBE has no dispersion, so it binds large fragments too weakly. A star marks what is adsorbed. Each fragment is alone in its cell on a clean face, where a film that grows is crowded and rough. Energies are electronic, with no zero-point energy unless they say so. The slab is Al60Ni30, with its lowest 50 atoms held, in a cell of 1.21 nm² by 25 Å, with a dipole correction. Its k-mesh is 2×2 shifted for structures and 3×3 for energies, which are extrapolated from a Gaussian smearing of 0.2 eV. Each energy had a search for lower electronic states. rev-vdW-DF2's also tested for a magnet, and the other methods have spin only where it found one. Wavenumbers are with the slab held still, so by the reduced mass the stretch of a bond to one of its atoms is too low, by up to about half where that atom is much the lighter. Reactants and products are each at their lowest found, and apart, from runs that aren't among those timed here. For a metal complex that any cycle doses, a whole silane, H2, O2, O3 and N2O, that is only among the forms in which it lands from the gas. Atoms count as bonded within 1.22 times the sum of their covalent radii plus 0.1 Å, and hollows of different stacking aren't told apart.", "search": "The learned potential PET-MAD began 36 scans and 80 guesses with the bonds half made, and refined the lowest. Another learned potential climbed from 32 copies of the lowest tops. DFT tried 1 of the lowest paths, and a lower one may exist. Moves between sites and conformers are taken to be faster than the step. One calculator jumped between all these structures, which is the likely cause of any warning on its trajectory's energy.", "known_errors": ["Against 15 barriers of small molecules on Ru, Rh, Ir and NiAl, derived from measurements (three are those of functionals that match molecular beams, one of them RPBE), the mean absolute error was 0.41 eV (46% of the mean size) in rev-vdW-DF2, 0.50 (55%) in r²SCAN+rVV10, 0.35 (39%) in optB88-vdW and 0.16 (18%) in RPBE. On average rev-vdW-DF2 put the 7 from the gas 0.56 eV (77%) too low, the 5 splittings on the surface 0.29 eV (31%) too low and the 3 recombinations 0.28 eV (22%) too high. In rev-vdW-DF2, 29 differences between them of over 0.2 eV (0.87 on average) were 58% off, and 86% had the right sign. So rev-vdW-DF2 missed our pass mark (0.2 eV and 25%, with differences under 50% off and 85% right in sign). RPBE met it. Trends between faces are barely tested. No measured case had a halogen, a precursor or a large ligand, or was on Mo or a silicide.", "In all 26 whole reactions that were checked against tabulated enthalpies (of metal halides, carbonyls and RuO₄), all four methods put the way from the gaseous precursor to the film too far uphill, by a mean 1.6 to 1.9 eV a molecule (47% to 57% of the mean size). Their spread doesn't show this error, and how it's shared among the steps is unknown.", "A random 162 steps were searched again on PET-MAD alone, about three times as hard and from another seed. In rev-vdW-DF2 its top was over 0.1 eV lower (about 14% of a typical barrier) in 24, and that much higher in 11. Only 10 of the lower ones were converged saddles that lead to the products, and those were at most 0.5 eV lower.", "As a test of the program alone, VASP made r²SCAN+rVV10 single points on the same structures for 1099 steps of smaller fragments without spin. Its barriers differed from our DFT code's by a mean 0.004 eV (0.6% of their mean size), and by at most 0.03."], "outcome": "The top is a saddle that was converged on DFT's forces, with a negative curvature along its mode. DFT relaxations from its two sides gave the structures before and after it. Those could stop at 0.05 eV/Å, so either may be a shelf and no true minimum. It's the highest point of a path of several stages, not all of which DFT followed.", "top_above_the_reactants_eV": {"rev-vdW-DF2": 2.09, "r²SCAN+rVV10": 2.3, "optB88-vdW": 2.17, "RPBE": 1.93, "range": "0.37 eV, 17% of their mean size (0.21 eV without RPBE)"}, "reaction_energy_eV": {"rev-vdW-DF2": 1.97, "r²SCAN+rVV10": 2.21, "optB88-vdW": 2.07, "RPBE": 1.85, "range": "0.36 eV, 18% of their mean size (0.24 eV without RPBE)", "signs": "agree"}, "rates": {"about": "By transition-state theory, at kT/h over the highest in free energy of the top and the two sides, with no tunnelling, diffusion or count of equivalent paths. Where two fragments meet, a constant is per site, and is to be multiplied by both coverages. The adsorbate's atoms vibrate harmonically on a rigid slab, with imaginary modes and those under 50 cm⁻¹ raised to that, which understates the entropy of what is loosely bound.", "°C": [200, 300, 400], "forward": {"rev-vdW-DF2_zero_point_change_to_the_top_eV": 0.01, "rev-vdW-DF2_prefactor_over_the_top_at_300_°C_per_s": "4.7e+13", "log10_rate_constant_per_s": {"rev-vdW-DF2": [-8.7, -4.8, -2.0], "r²SCAN+rVV10": [-11.0, -6.7, -3.6], "optB88-vdW": [-9.6, -5.4, -2.6], "RPBE": [-7.0, -3.3, -0.8], "range": [4.0, 3.4, 2.8], "range_without_RPBE": [2.3, 1.9, 1.6]}}, "backward": {"rev-vdW-DF2_zero_point_change_to_the_top_eV": 0.01, "rev-vdW-DF2_prefactor_over_the_top_at_300_°C_per_s": "3.4e+12", "log10_rate_constant_per_s": {"rev-vdW-DF2": [11.1, 11.4, 11.6], "r²SCAN+rVV10": [11.4, 11.6, 11.8], "optB88-vdW": [11.3, 11.6, 11.7], "RPBE": [11.6, 11.8, 11.9], "range": [0.5, 0.4, 0.3], "range_without_RPBE": [0.3, 0.2, 0.2]}}}, "in_rev-vdW-DF2": {"apart": {"NiCl2*": "Ni to 4 Al; Cl to 1 Al (×2)", "H*": "H to 1 Al", "NiCl*": "Ni to 4 Al; Cl to 1 Al", "HCl*": "no bond to the slab"}, "along_the_path": {"before": {"eV_against_the_top_on_the_structures_mesh": -0.14, "parting_Ni1–Cl2_Å": 2.41, "forming_Cl2–H4_Å": 1.3, "bonded": "Ni to 4 Al; Cl to 1 Al"}, "top": {"eV_against_the_top_on_the_structures_mesh": 0.0, "parting_Ni1–Cl2_Å": 3.34, "forming_Cl2–H4_Å": 1.3, "bonded": "Ni to 4 Al; Cl to 1 Al"}, "after": {"eV_against_the_top_on_the_structures_mesh": -0.04, "parting_Ni1–Cl2_Å": 4.07, "forming_Cl2–H4_Å": 1.31, "bonded": "Ni to 4 Al; Cl to 1 Al"}}, "at_the_top": {"bonds_to_the_slab_Å": {"Ni1–Al(s)": [2.34, 2.38, 2.4, 2.4], "Cl3–Al(s)": [2.34]}, "own_bonds_Å": {"Ni1–Cl3": 2.28, "Cl2–H4": 1.3}, "bader_charge_e": -2.24, "bader_charges_e": {"Ni1": -1.46, "Cl2": -0.3, "Cl3": -0.73, "H4": 0.25}, "work_function_eV": {"clean": 3.87, "with_it": 4.26}, "largest_move_of_a_slab_atom_Å": 0.34, "wavenumbers_cm-1": "31i 13 49 65 114 120 155 161 192 220 283 2666", "structure_Å": "Ni1 0.00 0.00 1.46; Cl2 -1.29 -2.27 3.54; Cl3 1.04 1.73 2.52; H4 -1.81 -3.04 2.62; Al(s) 1.63 -0.98 0.00; Al(s) -1.64 0.97 0.00; Al(s) 1.03 1.73 0.18; Al(s) -0.96 -1.60 0.05"}}, "run_times": ["a search for a fragment's poses with the learned potential PET-MAD (93 atoms): 811 s on 16 vCPUs (Intel Xeon).", "a search for a step's saddles with the learned potential PET-MAD (94 atoms): 3,481 s on 16 vCPUs (AMD EPYC).", "rev-vdW-DF2 search for a saddle and its ends in our DFT code, with the learned potential PET-MAD choosing the steps (94 atoms): 448 s on 16 vCPUs (AMD EPYC).", "rev-vdW-DF2 relaxation of a slab in our DFT code (90 atoms): 31 s on 16 vCPUs (AMD EPYC).", "rev-vdW-DF2 single point on a slab in our DFT code, with a search for lower electronic states, 3 runs (90 to 94 atoms): 43 to 650 s each on 16 vCPUs (AMD EPYC, Intel Xeon).", "r²SCAN+rVV10 single point on a slab in our DFT code, with a search for lower electronic states, 2 runs (90 to 94 atoms): 135 to 144 s each on 16 vCPUs (AMD EPYC).", "optB88-vdW single point on a slab in our DFT code, with a search for lower electronic states, 2 runs (90 to 94 atoms): 32 to 46 s each on 16 vCPUs (AMD EPYC).", "RPBE single point on a slab in our DFT code, with a search for lower electronic states, 2 runs (90 to 94 atoms): 42 to 54 s each on 16 vCPUs (AMD EPYC, Intel Xeon).", "searches for saddles and their ends with a learned potential, and not DFT (94 atoms): 36 s on one shared H100.", "rev-vdW-DF2 force constants of an adsorbate by finite differences in our DFT code (94 atoms): 339 s on 16 vCPUs (AMD EPYC)."]}